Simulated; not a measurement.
{"material": "amorphous Si₅₉Al₂₅La₁₆ oxynitride with 27% N", "nominal_atomic_percent": {"Al": 9.68, "La": 6.2, "N": 16.54, "O": 44.72, "Si": 22.85}, "how_its_cells_were_made": "The learned potential PET-MAD-S 1.6 cooled 6 melts of about 100 atoms (starting temperature 3700 to 4300 K) at 82 to 94 K/ps, with its pressure corrected to DFT's, to 45% of their starting temperature, and then to 300 K in a few ps. VASP, in r²SCAN+rVV10 without spin, then relaxed each glass's atoms and volume at 0 K. Springs kept the hot anions from pairing. So fast a quench leaves more disorder than a real glass has, and the composition may really crystallise or unmix.", "cell": "Number 2 of 6. One cell's values scatter about the glass's.", "atoms_in_the_cell": {"Al": 9, "La": 6, "N": 17, "O": 45, "Si": 24}, "structure": {"method": "A learned potential's quench, last relaxed in r²SCAN+rVV10 by our DFT code.", "cubic_cell_side_angstrom": 10.933, "positions_angstrom": {"Al": [[2.14, 9.74, 9.55], [4.92, 10.64, 10.46], [10.61, 5.03, 9.69], [8.65, 3.42, 6.54], [2.98, 2.79, 5.74], [2.8, 1.23, 8.94], [8.82, 2.53, 9.42], [1.34, 0.34, 4.22], [4.3, 7.65, 8.24]], "La": [[6.24, 9.18, 2.53], [9.98, 7.99, 6.31], [7.06, 5.42, 10.15], [2.5, 7.39, 0.79], [6.74, 1.83, 4.26], [2.97, 4.36, 9.21]], "N": [[2.7, 8.08, 9.16], [3.25, 1.37, 1.82], [1.77, 2.32, 4.13], [7.35, 2.62, 10.55], [7.97, 5.29, 3.42], [9.66, 8.91, 0.11], [3.42, 1.93, 7.4], [9.25, 6.24, 9.76], [1.21, 6.88, 6.99], [5.57, 8.89, 7.55], [6.11, 1.08, 1.91], [4.83, 1.55, 10.46], [2.14, 4.3, 6.35], [10.51, 1.01, 4.09], [1.92, 2.38, 10.0], [10.31, 3.58, 5.67], [1.25, 6.01, 9.95]], "O": [[5.91, 6.33, 4.88], [10.36, 3.69, 3.11], [10.16, 10.09, 2.1], [5.35, 4.0, 9.33], [1.38, 10.92, 8.48], [4.25, 9.95, 1.11], [8.32, 1.67, 6.18], [7.32, 4.03, 5.55], [2.1, 10.29, 3.0], [4.45, 7.72, 2.96], [10.09, 9.28, 4.47], [10.2, 10.7, 6.91], [8.15, 2.72, 2.24], [3.2, 6.56, 5.01], [8.95, 5.15, 1.26], [10.71, 0.65, 10.67], [8.8, 0.95, 8.68], [8.37, 0.42, 0.77], [0.81, 2.0, 7.04], [8.87, 7.74, 2.46], [3.64, 10.61, 9.31], [6.12, 9.2, 4.77], [10.23, 3.21, 10.41], [5.71, 7.26, 9.38], [8.45, 3.75, 8.24], [3.77, 6.14, 7.5], [1.66, 10.73, 5.83], [10.86, 8.24, 8.78], [8.36, 6.48, 5.89], [4.78, 2.62, 5.45], [6.82, 6.82, 1.26], [5.53, 0.36, 6.06], [0.73, 2.14, 1.54], [5.04, 3.43, 1.48], [4.43, 5.15, 3.21], [6.34, 9.72, 10.15], [8.17, 8.45, 8.78], [1.87, 9.98, 0.38], [0.53, 7.58, 1.89], [3.91, 5.57, 0.5], [6.09, 1.86, 8.05], [2.5, 4.0, 1.99], [8.01, 10.84, 3.58], [7.76, 10.12, 6.72], [0.21, 4.28, 8.21]], "Si": [[4.52, 6.54, 4.05], [6.55, 8.65, 8.95], [8.93, 4.13, 2.56], [6.19, 9.77, 6.25], [4.97, 1.67, 6.87], [10.86, 2.67, 4.31], [8.08, 6.35, 2.09], [0.6, 3.65, 6.83], [9.74, 10.58, 0.49], [0.53, 2.12, 10.84], [4.77, 1.84, 1.21], [2.53, 5.99, 6.39], [3.99, 4.61, 1.77], [0.78, 0.39, 7.03], [9.58, 10.6, 3.73], [10.15, 8.41, 1.7], [5.91, 2.5, 9.56], [7.36, 5.59, 5.01], [2.8, 10.64, 1.59], [1.29, 7.17, 8.67], [7.46, 1.72, 1.08], [8.71, 0.43, 7.17], [2.07, 2.49, 2.39], [9.48, 7.87, 9.66]]}}, "density": {"method": "The volume that VASP's r²SCAN+rVV10 gave after the learned potential's quench.", "known_error": "It was 4% from the measured density (root mean square) in 45 oxide glasses and dense films.", "g_per_cm3": 3.44}, "thermal_conductivity": {"method": "Calculated by the harmonic theory of Allen and Feldman, in r²SCAN+rVV10 without spin, by our plane-wave PAW DFT code. That relaxed the cell's atoms again at its volume, to 0.003 eV/Å, and found its force constants by perturbation theory, at 500 eV and Γ. They were interpolated to 4×4×4 wavevectors, with the long-ranged forces of the Born charges. A mode's diffusivity sums its couplings to the others by the heat flux, and we gave that sum's delta function a Gaussian's standard deviation of 1.5 meV, which is four spacings of the lower half of the modes. The modes have Bose–Einstein statistics, and the structure is frozen at every temperature. Anharmonicity, the long free paths of sound waves, any electrons' heat and a film's interfaces are left out.", "known_error": "It usually reads low, and it failed its check on films. For about 55 bulk oxide glasses at room temperature, it gave a median 0.8 of the measured value, and 0.65 to 1.1 for eight in ten. About a quarter of those were measured as diffusivities, which we multiplied by our own heat capacities. For 19 oxide and nitride films the median was 0.8 too, but that range was 0.5 to 1.6, and it predicted the changes between one laboratory's films no better than assuming none. In–Zn and In–Ga–Zn oxides read 0.45 to 0.75, and no oxide of Hf or Zr could be checked. Other temperatures are nearly unchecked, and the cold values can be much lower still, as Si₃N₄'s was at 100 K.", "at_300_k_w_per_m_k": 0.837, "along_x_y_and_z_at_300_k_w_per_m_k": [0.901, 0.816, 0.792], "by_temperature_w_per_m_k": {"100 K": 0.373, "150 K": 0.546, "200 K": 0.673, "250 K": 0.766, "300 K": 0.837, "400 K": 0.931, "500 K": 0.99, "600 K": 1.03}}, "dielectric_response": {"method": "Perturbation theory in r²SCAN+rVV10 by our DFT code, on a shifted 2×2×2 mesh, with the ions' part from the harmonic modes at Γ. One soft mode can dominate that part in a cell.", "known_error": "These weren't themselves checked against measurements. In 356 oxide cells both constants were a median 2% above those of a method in VASP, whose static constant erred by about 25% against measured oxides. That one was 1.6 to 1.8 times too high for five of nine films with much La or Zr, and only 0.4 to 0.6 of the four highest measured constants, those of Nb₂O₅, SrTa₂O₆, LaLuO₃ and a bismuth borate.", "electronic_dielectric_constant": 3.14, "static_dielectric_constant": 9.23, "mean_born_charges_e": {"Al": 2.68, "La": 3.99, "N": -2.25, "O": -1.93, "Si": 3.2}}, "run_times": ["r²SCAN+rVV10 relaxation, perturbation theory with a field and Allen–Feldman sums in our DFT code (101 atoms): 464 s on 16 vCPUs (AMD EPYC)."]}